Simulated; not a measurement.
{"formula": "MgPt3In2", "space_group": "P2/m", "property": "plasma frequency and Fermi velocity", "method": {"name": "r²SCAN", "program": "The DFT code and BoltzTraP2 26.3.1", "known_error": "In our tests on 28 metals, its plasma frequencies missed the measured ones by 13% in the median and were mostly too high, most of all in the magnets Fe and FeSn, at 1.7 and 2.6 times the measured."}, "notes": ["BoltzTraP2 interpolated the bands from 2074 irreducible k-points. The sums over the Fermi surface are at 300 K, without spin–orbit coupling. The plasma frequency is Drude's, unscreened. All electrons are taken to have one mean free path λ, which isn't calculated. Correlations that make electrons heavier are left out."], "structure": {"cell": {"a": 4.853, "b": 5.886, "c": 7.574, "beta": 109.47}, "sites": [["Mg", "2m", 0.1236, 0, 0.3378], ["Pt", "2i", 0, 0.249, 0], ["Pt", "4o", 0.3877, 0.2474, 0.6656], ["In", "1d", 0.5, 0, 0], ["In", "1e", 0.5, 0.5, 0], ["In", "2n", 0.1216, 0.5, 0.3358]], "relaxed_in": "r²SCAN", "starting_structure": "a calculated one from the Alexandria database"}, "values": {"plasma_frequency_eV": 6.25, "rms_fermi_velocity_1e5_m_per_s": 9.88, "resistivity_times_mean_free_path_1e-16_ohm_m2": 13.1, "lowest_plasma_frequency_eV": 4.87, "highest_plasma_frequency_eV": 7.21, "resistivity_times_mean_free_path_along_best_axis_1e-16_ohm_m2": 9.77, "resistivity_times_mean_free_path_along_worst_axis_1e-16_ohm_m2": 22.1}, "ground_state": {"method": "r²SCAN", "program": "dft", "energy_above_hull_meV_per_atom": 72, "magnetic_order": "none"}, "notes_on_the_results": {"notes": ["The plasma frequency is 7.21 eV at 8° from a, 6.45 at 8° from the normal to the ab plane and 4.87 along b, with a root mean square of 6.25. On their own k-mesh, these sums have 0.26 states per eV and atom at the Fermi level.", "The resistivity times λ is 9.77 × 10⁻¹⁶ Ω m² at 6° from a, 12.3 at 6° from the normal to the ab plane and 22.1 along b, with a harmonic mean of 13.1."]}, "run_times": {"this_property": ["r²SCAN single point with band energies, 8 runs (12 atoms, 216 k-points): from 17 s (bands at 320 k-points) to 43 s (bands at 1,037 k-points) on 16 vCPUs, summing to 3.4 min.", "BoltzTraP2, band interpolation and Boltzmann transport, 4 runs (12 atoms): from 9 s (7 bands, 112 irreducible k-points) to 25 s (8 bands, 2,074 irreducible k-points) on 4 vCPUs (AMD EPYC), summing to 59 s.", "Together these used 59 vCPU-minutes."]}}